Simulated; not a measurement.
{"formula": "PdAs2", "space_group": "C2/c", "property": "spin–orbit splittings at the band edges", "method": {"name": "r²SCAN with spin–orbit coupling", "program": "dft", "known_error": "In our tests on 11 semiconductors with no atom heavier than tellurium, r²SCAN's split-off energies were typically 5% under the measured ones (in Carrier and Wei, arXiv:cond-mat/0403409), while its gaps are usually too narrow, and its spin splittings have had only one test against measurement (Sakano et al., arXiv:1205.3005)."}, "notes": ["The bands, and so the gap, were made self-consistent with spin–orbit coupling, with no atom moved.", "The crystal has an inversion, which with time reversal keeps every level twofold, so no band's spins are split.", "Coordinates of k are in the reciprocal axes of the conventional cell."], "caution": "The crystal's structure or ground state is in some doubt; see the notes after the results.", "values": {"r²SCAN_gap_without_the_coupling_eV": 0.53, "r²SCAN_gap_with_the_coupling_eV": 0.53, "valence_top_at": "zone-boundary point k = (0.5, 0.5, −0.5)", "conduction_bottom_at": "near k = (0.28, 0.5, −0.44)", "valence_spin_splitting_meV": 0, "valence_spin_splitting_coefficient_α_eV_Å": 0, "conduction_spin_splitting_meV": 0, "conduction_spin_splitting_coefficient_α_eV_Å": 0}, "structure": {"cell": {"a": 7.159, "b": 6.207, "c": 6.223, "beta": 120.17}, "sites": [["Pd", "4c", 0.25, 0.25, 0], ["As", "8f", 0.1958, 0.1154, 0.3337]], "relaxed_in": "r²SCAN", "starting_structure": "a calculated one from the Alexandria database"}, "ground_state": {"method": "r²SCAN", "program": "dft", "energy_above_hull_meV_per_atom": 14, "magnetic_order": "none"}, "notes_on_the_results": {"notes": ["Without the coupling, neither edge is a threefold level that lies clear of the other bands, so no split-off energy is given.", "The remaining notes are on the crystal's structure and ground state.", "The crystal lies 14 meV per atom above another structure of this formula, a measured one (COD 9012346) in space group Pa-3.", "At its size, the gap in r²SCAN is typically 20 to 40% too narrow, by our tests, and can be under half the real one."]}, "run_times": {"this_property": ["r²SCAN+SOC single point with band energies (6 atoms, 144 k-points, with a search for the band edges over many further k-points): 15 s on 16 vCPUs (AMD EPYC)."]}}